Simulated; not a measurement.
{"film": "amorphous Ga–Zn oxide (Ga:Zn = 1:2)", "defect": "an oxygen vacancy", "method": "Plane-wave PAW DFT in VASP 6.6.1, with the potentials In_d, Ga_d_GW, Zn, O and H, at 450 eV, in a periodic amorphous cell of about 72 metal atoms, made self-consistent at the one k-point (¼, ¼, ¼). Each run begins with a rough one in PBEsol, which in a charged cell gives a BRMIX warning, as it starts from neutral atoms. Every run is a single point at a structure that r²SCAN relaxed in our DFT code, in a cell that a learned potential had quenched. A defect's structure is a minimum from a search about one site. It needn't be the lowest there, nor its charge the stable one. The cell has one defect for about 100 O, and a uniform background cancels any charge. Its O are matched to the perfect film's by the least movement, which also names any vacant site, and a distance from the defect is from the nearest of that site and its H. r²SCAN and LAK are meta-GGAs, and HSE06 is a screened hybrid. A quadrupole coupling, as NMR sees it, is C_Q = eQV_zz/h, where V_zz is the largest principal value in size of the electric field gradient at the nucleus, with the atoms at rest and no spin. η is that tensor's asymmetry, from 0 to 1, and near 1 the sign of C_Q means little. Q is 2.85783 for ²H, −25.58 for ¹⁷O, 772 for ¹¹⁵In, 107 for ⁷¹Ga and 122 for ⁶⁷Zn, in mb (Pyykkö, Mol. Phys. 116, 1328, 2018), the last good to 8%. The cores are frozen, so their polarisation is left out. The atoms described are any H, any hydroxyl's O, the nearest metal to any H on metal and, where electrons are trapped, the nearby metal or pair of metals whose spheres gain most s electrons in r²SCAN. Beside an H, those must also match the metals that hold the electrons in our DFT code. If that leaves no O or no metal, the most changed one is added, which is that within 4 Å whose 1s level the defect moves most, up or down. In, Ga and Zn count as bonded to O within 2.65, 2.35 and 2.5 Å, and to H within 2.45, 2.2 and 2.25, and H to O within 1.3. Sites with no such form, which can be most of them, give no value. Two sites that lead to one form count once, and a quantity is over those that have it in all its methods.", "film's_making": "The film is modelled by 7 cubic, periodic and stoichiometric cells of 156 atoms, with no surface and no hydrogen of their own. A learned potential cooled each from a melt, at 30 K/ps from 1,900 to 700 K, at no pressure. Most compositions were cooled more slowly, but those like this one then tend to crystallise. 1 more of this film's cells was dropped for beginning to crystallise. r²SCAN relaxed the cells to zero pressure, though a cube keeps a shear stress of about 1 GPa, and aged them: it put a vacancy (neutral, and +2) or a proton at each O, or a hydride beside each metal atom, relaxed, undid that and relaxed again, and kept any form that was over 0.04 eV lower with no O–O or metal–metal bond. A wider search can still find lower ones. A sputtered or ALD film isn't made so, and its structure may differ.", "known_errors": "Against PySCF's r²SCAN with all electrons in 11 small molecules, the gradients at In, Ga and Zn were on average 10 to 12% too small with the usual potentials, and 2 to 4% with semicore ones, which free the next s and p shells. With either they were about 4% too small at O, and 3% too large at H. In four cells of amorphous InGaZnO₄, semicore potentials raised In's by 10%, Ga's by 9% and Zn's by 4%. No value here is corrected for that. In five defects' cells with the usual potentials, a cutoff of 600 eV or four k-points moved an element's in r²SCAN by under 1% on average. No larger cell was tried, and no second code has repeated a film.", "lab_check": "Against seven measured couplings of Zn, Ga and O in crystalline oxides and hydroxides, r²SCAN's median miss was 20%, which misses our bar of 15%, LAK's 20% and HSE06's 18%. r²SCAN's were 20 to 26% too small at three Ga, 43% at the one Zn, and up to 17% too large at three O. With semicore potentials, which we tried afterwards, its median miss was 18%. We found none at In or H, or in a film.", "summary_of": "Quadrupole couplings", "density_g/cm³": 5.14, "cells": 7, "the size of ¹⁷O's C_Q at the most changed O within 4 Å at charge +2, in MHz": {"values": 31, "how_many_of_those_are_of_a_form_that": {"lies over another that a wider search found at its site": 6, "leaves a lasting rearrangement of the film": 18}, "mean": {"r²SCAN": 3.97, "LAK": 3.75, "HSE06": 4.1}, "standard_deviation": {"r²SCAN": 1.38, "LAK": 1.27, "HSE06": 1.43}, "least": {"r²SCAN": 1.44, "LAK": 1.48, "HSE06": 1.41}, "most": {"r²SCAN": 6.37, "LAK": 5.98, "HSE06": 6.56}, "mean_by_the_atom's_neighbours,_or_for_a_hydroxyl's_H_by_its_O's": {"Ga2Zn (5 values)": {"r²SCAN": 5.7, "LAK": 5.36, "HSE06": 5.87}, "Ga2Zn2 (4 values)": {"r²SCAN": 3.06, "LAK": 2.93, "HSE06": 3.2}, "GaZn2 (6 values)": {"r²SCAN": 4.99, "LAK": 4.62, "HSE06": 5.16}, "GaZn3 (10 values)": {"r²SCAN": 3.14, "LAK": 3.01, "HSE06": 3.22}}}, "the size of ¹⁷O's C_Q at the most changed O within 4 Å at charge 0, in MHz": {"values": 28, "how_many_of_those_are_of_a_form_that": {"leaves a lasting rearrangement of the film": 7}, "mean": {"r²SCAN": 3.6, "LAK": 3.37, "HSE06": 3.72}, "standard_deviation": {"r²SCAN": 1.24, "LAK": 1.15, "HSE06": 1.28}, "least": {"r²SCAN": 1.29, "LAK": 1.23, "HSE06": 1.34}, "most": {"r²SCAN": 5.95, "LAK": 5.61, "HSE06": 6.13}, "mean_by_the_atom's_neighbours,_or_for_a_hydroxyl's_H_by_its_O's": {"Ga2Zn (6 values)": {"r²SCAN": 4.72, "LAK": 4.44, "HSE06": 4.88}, "GaZn2 (5 values)": {"r²SCAN": 4.42, "LAK": 4.12, "HSE06": 4.58}, "GaZn3 (5 values)": {"r²SCAN": 3.37, "LAK": 3.2, "HSE06": 3.45}, "Zn4 (8 values)": {"r²SCAN": 2.43, "LAK": 2.28, "HSE06": 2.51}}}, "the size of ⁶⁷Zn's C_Q at a metal with a share of the trapped electrons at charge 0, in MHz": {"values": 24, "how_many_of_those_are_of_a_form_that": {"leaves a lasting rearrangement of the film": 6}, "mean": {"r²SCAN": 24.5, "LAK": 25.2, "HSE06": 25.5}, "standard_deviation": {"r²SCAN": 11.6, "LAK": 11.7, "HSE06": 11.7}, "least": {"r²SCAN": 8.5, "LAK": 9.0, "HSE06": 9.1}, "most": {"r²SCAN": 48.5, "LAK": 49.3, "HSE06": 49.8}, "mean_by_the_atom's_neighbours,_or_for_a_hydroxyl's_H_by_its_O's": {"2 O (4 values)": {"r²SCAN": 44.0, "LAK": 44.8, "HSE06": 45.0}, "3 O (19 values)": {"r²SCAN": 20.3, "LAK": 20.9, "HSE06": 21.3}}}, "the size of ⁶⁷Zn's C_Q at the most changed metal within 4 Å at charge +2, in MHz": {"values": 25, "how_many_of_those_are_of_a_form_that": {"lies over another that a wider search found at its site": 3, "leaves a lasting rearrangement of the film": 15}, "mean": {"r²SCAN": 40.2, "LAK": 40.7, "HSE06": 41.1}, "standard_deviation": {"r²SCAN": 15.1, "LAK": 15.2, "HSE06": 15.3}, "least": {"r²SCAN": 8.2, "LAK": 8.3, "HSE06": 8.3}, "most": {"r²SCAN": 58.4, "LAK": 59.1, "HSE06": 59.1}, "mean_by_the_atom's_neighbours,_or_for_a_hydroxyl's_H_by_its_O's": {"3 O (14 values)": {"r²SCAN": 50.8, "LAK": 51.4, "HSE06": 51.9}, "4 O (11 values)": {"r²SCAN": 26.6, "LAK": 27.0, "HSE06": 27.3}}}, "the size of ⁷¹Ga's C_Q at a metal with a share of the trapped electrons at charge 0, in MHz": {"values": 27, "how_many_of_those_are_of_a_form_that": {"leaves a lasting rearrangement of the film": 8}, "mean": {"r²SCAN": 19.8, "LAK": 20.7, "HSE06": 20.8}, "standard_deviation": {"r²SCAN": 7.1, "LAK": 7.4, "HSE06": 7.5}, "least": {"r²SCAN": 5.5, "LAK": 5.5, "HSE06": 5.7}, "most": {"r²SCAN": 29.8, "LAK": 30.9, "HSE06": 31.0}, "mean_by_the_atom's_neighbours,_or_for_a_hydroxyl's_H_by_its_O's": {"3 O (24 values)": {"r²SCAN": 20.2, "LAK": 21.0, "HSE06": 21.2}, "4 O (3 values)": {"r²SCAN": 16.9, "LAK": 18.0, "HSE06": 17.9}}}, "the size of ⁷¹Ga's C_Q at the most changed metal within 4 Å at charge +2, in MHz": {"values": 6, "how_many_of_those_are_of_a_form_that": {"leaves a lasting rearrangement of the film": 3, "lies over another that a wider search found at its site": 3}, "mean": {"r²SCAN": 41.4, "LAK": 41.4, "HSE06": 43.1}, "standard_deviation": {"r²SCAN": 26.3, "LAK": 26.2, "HSE06": 27.3}, "least": {"r²SCAN": 13.4, "LAK": 13.4, "HSE06": 14.0}, "most": {"r²SCAN": 66.9, "LAK": 66.9, "HSE06": 69.5}, "mean_by_the_atom's_neighbours,_or_for_a_hydroxyl's_H_by_its_O's": {"3 O (3 values)": {"r²SCAN": 65.1, "LAK": 65.0, "HSE06": 67.7}, "4 O (3 values)": {"r²SCAN": 17.7, "LAK": 17.7, "HSE06": 18.5}}}}